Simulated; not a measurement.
{"formula": "TlCuSbSe3", "space_group": "P2_1/m", "property": "Bader charges", "method": {"name": "r²SCAN+rVV10, with Bader's analysis of the density", "program": "our DFT code", "known_error": "In our tests on over 100 crystals, our DFT code's and VASP's mean charges of an element differed by 0.01 e in the median, and by about 0.3 e at most, in perchlorates, where our DFT code's match a calculation with all the electrons."}, "notes": ["Sites are numbered by element in the order of the structure's list, and are given only where an element's atoms differ by 0.05 e or more.", "A Bader charge is not an oxidation state: in a salt it's usually smaller, and in an alloy it also counts how the atoms share the space.", "Our own script averages the atoms' charges, and gives any maximum of the density on a bond between two like atoms of a non-metal or metalloid to those atoms.", "Electrons between the atoms, as in an electride, count as an atom's unless the density has a maximum there.", "The values leave out spin–orbit coupling."], "values": {"mean_charges_e": {"Tl": 0.57, "Cu": 0.39, "Sb": 1.08, "Se": -0.68}, "charges_of_unlike_sites_e": {"Se1": -0.73, "Se2": -0.7, "Se3": -0.62}, "mean_basin_volumes_Å3": {"Tl": 29.0, "Cu": 13.0, "Sb": 20.4, "Se": 30.0}}, "structure": {"cell": {"a": 9.004, "b": 3.949, "c": 9.072, "beta": 107.05}, "sites": [["Tl", "2e", 0.1905, 0.25, 0.2326], ["Cu", "2e", 0.0716, 0.25, 0.5718], ["Sb", "2e", 0.669, 0.25, 0.1449], ["Se", "2e", 0.1127, 0.25, 0.8579], ["Se", "2e", 0.5448, 0.25, 0.823], ["Se", "2e", 0.7872, 0.25, 0.4693]], "relaxed_in": "r²SCAN+rVV10", "starting_structure": "a calculated one from the Alexandria database"}, "ground_state": {"method": "r²SCAN+rVV10", "program": "our DFT code", "energy_above_hull_meV_per_atom": 28, "magnetic_order": "none"}, "run_times": {"this_property": ["Our DFT code, r²SCAN+rVV10 single point with Bader charges (12 atoms, 320 k-points): 40 s on 16 vCPUs (Intel Xeon)."]}}